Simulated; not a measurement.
{"formula": "EuNiAtO6", "space_group": "P312", "property": "magnetic ground state among collinear orders", "method": {"name": "r²SCAN+U (U = 2.4 eV on Ni)", "program": "dft", "known_error": "On oxides and halides with a U in our tests, it told rightly whether a magnet has a net moment or is an antiferromagnet in 158 of 184, missed measured ordered moments by 0.3 μB on average, and gave an order to 10 of 11 that really have none."}, "notes": ["The moments are spins alone, and a site's is that within a sphere whose radius is about 0.4 of its atom's shortest bond.", "The values with spin–orbit coupling rest on a further run, with no atom moved and the spins started along c. All the others leave it out.", "Nearly all the compounds of At from which the hull is built are copies of like elements' compounds, so a missing competing phase is likelier than usual.", "Beside the open 4f shell of trivalent Ce, Eu or Yb, the gap in r²SCAN+U usually opens at the 4f levels, and was 4 to 8 times too narrow in our tests on five oxides."], "caution": "Some of these results are doubtful; see the notes after them.", "values": {"magnetic_order": "ferromagnetic", "kind_of_order_is_decided_in_this_method": true, "net_moment_μB_per_formula_unit": 8.0, "magnetisation_T": 0.77, "site_moments_μB": {"Eu": 6.03, "Ni": 1.65}, "with_spin_orbit": {"sizes_of_spin_moments_μB": {"Eu": 6.0, "Ni": 1.65}, "net_spin_moment_μB_per_formula_unit": 7.97}, "without_it_on_the_same_k_points": {"sizes_of_spin_moments_μB": {"Eu": 6.03, "Ni": 1.65}, "net_spin_moment_μB_per_formula_unit": 8.0}, "list_of_orders_from_another_structure_or_filling": [{"order": "parallel spins", "energy_meV_per_magnetic_atom": 0}, {"order": "spins opposed in all of the Ni–Ni pairs at 5.05 Å, half at 5.27 Å and none of the Eu–Ni pairs at 3.92 Å", "energy_meV_per_magnetic_atom": 4.4}, {"order": "spins opposed in none of the Ni–Ni pairs at 5.05 Å, all at 5.27 Å and none of the Eu–Ni pairs at 3.92 Å", "energy_meV_per_magnetic_atom": 7.3}, {"order": "Eu opposed to Ni (spins opposed in none of the Ni–Ni pairs at 5.05 Å, none at 5.27 Å and all of the Eu–Ni pairs at 3.92 Å)", "energy_meV_per_magnetic_atom": 30}]}, "structure": {"cell": {"a": 5.258, "c": 5.054}, "sites": [["Eu", "1a", 0, 0, 0], ["Ni", "1d", "1/3", "2/3", 0.5], ["At", "1f", "2/3", "1/3", 0.5], ["O", "6l", 0.3632, 0.0065, 0.721]], "relaxed_in": "r²SCAN+U (U = 2.4 eV on Ni)", "starting_structure": "a guess, made by putting other elements into another crystal's structure, with its cell estimated from like compounds, by learned potentials and a fit to DFT's volumes"}, "ground_state": {"method": "r²SCAN+U", "program": "dft", "energy_above_hull_meV_per_atom": 46}, "notes_on_the_results": {"notes": ["By their coarse meshes of k-points, the list's energies can be several meV off.", "The runs in the list of orders had another structure, spin state or filling of the orbitals than the ground state, so their energies don't measure the coupling of its spins.", "r²SCAN puts Eu's filled 4f levels too high, which narrows the gap of a compound of divalent Eu or closes it, and its volume can be 5% too small. It also binds trivalent Eu too weakly, by about 0.6 eV for each Eu atom beyond its usual error, in our test against measurement. Spin–orbit coupling, left out unless a result names it, is strong in At. In our r²SCAN tests it raised four astatides' formation energies by 0.2 eV per At atom, lowered KAtF₄'s by as much, and narrowed the astatides' gaps by up to 0.9 eV.", "Its Eu has a moment of about 6 μB, which marks it as trivalent, or nearly so. The real trivalent ion has no moment in its ground state, since its orbital moment, which is left out here, cancels its spin. r²SCAN+U also puts its one empty majority-spin 4f level at or just above the Fermi level, which closes any real gap or makes it far too narrow.", "This is the lowest state found from 18 collinear starts. The list's distances and energies, per Eu or Ni atom, are from rougher runs with fewer k-points, on one structure close to the final one. With the two compared states relaxed and with the full k-points, the best other state lies 4.4 meV per Eu or Ni atom higher. The list leaves out further states, from +19.2 up.", "Parallel spins gain 60 meV per Eu or Ni atom on leaving the crystal's symmetry, under which the electrons share a degenerate level's orbitals equally. That comes from filling some of those orbitals rather than others, together with the distortion, and mostly from the filling if the atoms hardly move.", "A distortion to a lower symmetry strains the crystal by up to 0.9% and shifts atoms by up to 0.02 Å, which is averaged out in the structure that is given.", "The electrons with a U may settle in several states, and this is the lowest that a search found in this cell."]}}